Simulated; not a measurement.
{"formula": "Sc5Sn3", "space_group": "P6_3/mcm", "property": "a structure, formation energy and energy above competing phases from up to four learned potentials", "method": {"name": "a look by learned potentials, starting from the crystal as relaxed in r²SCAN", "program": "UPET 0.3.1; MACE 0.3.16; ASE 3.30", "run_in": "the learned potential PET-MAD", "as_run": ["Learned potentials relaxed the crystal again, with its symmetry kept, so the structure and all values here come from their relaxations and not from DFT's. They give no moments and no gap. This is PET-MAD's structure."], "in_general": "Up to four learned potentials, and not DFT, relax the crystal, its elements and its likeliest competing phases: PET-MAD 1.6 and PET-OMATPES, which learned r²SCAN, and PET-OMat and MACE-MPA-0, which learned PBE. The first that suits it gives the values. None has dispersion or tells magnetic orders apart. For nine in ten dense, nonmagnetic crystals, volume was within 1% of r²SCAN's, and energy above competing phases within 25 meV per atom. ASE relaxes each structure, and our own scripts compare their energies. A gas is taken as a solid, with a fixed correction to r²SCAN's gas in the potentials that learned that functional."}, "notes": ["potential | learned from | space group | volume (Å³ per atom) | formation energy (eV per atom) | height above the lowest mixture (meV per atom)", "Fixed settings of the potentials' relaxations of a crystal and its competing phases, unless a run says otherwise: BFGS moves the atoms and the cell together, in steps of up to 0.15 Å, until the forces are under 0.003 eV/Å or ten energies in a row lie within 0.04 meV per atom. It stops after 300 steps, or fewer in a cell of over 20 atoms, and has then settled only if its energy moved by under 2 meV per atom in the last fifth of those steps."], "values": {"volume_in_a_learned_potential_at_its_own_relaxed_structure_in_Å³_per_atom": 23.46, "formation_energy_in_a_learned_potential_at_its_own_relaxed_structures_in_eV_per_atom": -0.783, "energy_above_competing_phases_in_a_learned_potential_at_its_own_relaxed_structures_in_meV_per_atom": -104}, "structure": {"cell": {"a": 8.424, "c": 6.094}, "sites": [["Sc", "4d", "1/3", "2/3", 0], ["Sc", "6g", 0.2372, 0, 0.25], ["Sn", "6g", 0.606, 0, 0.25]], "relaxed_in": "r²SCAN", "starting_structure": "a measured one from the Crystallography Open Database"}, "notes_on_the_results": {"notes": ["Learned potentials relaxed the crystal again, with its symmetry kept, so the structure and all values here come from their relaxations and not from DFT's. They give no moments and no gap. This is PET-MAD's structure.", "Relaxed Sc₅Sn₃: space group P6_3/mcm, 16 atoms in the primitive cell, 23.46 Å³ per atom, 5.14 g/cm³", "{\"group\": \"P6_3/mcm\", \"cell\": {\"a\": 8.419, \"c\": 6.115}, \"sites\": [[\"Sc\", \"4d\", \"1/3\", \"2/3\", 0], [\"Sc\", \"6g\", 0.2379, 0, 0.25], [\"Sn\", \"6g\", 0.6061, 0, 0.25]]}", "Neighbours: Sc1 has 6 Sn at 3.01 Å and 8 Sc (2 at 3.06 and 6 at 3.62 Å). Sc2 has 5 Sn (2 at 2.89, 1 at 3.10 and 2 at 3.33 Å) and 10 Sc (2 at 3.47, 4 at 3.62 and 4 at 3.66 Å). Sn has 9 Sc at 2.89 to 3.33 Å and 2 Sn at 3.54 Å.", "PET-MAD | r²SCAN | P6_3/mcm | 23.46 | −0.783 | −104", "PET-OMATPES | r²SCAN | P6_3/mcm | 23.49 | −0.757 | −81", "PET-OMat | PBE | P6_3/mcm | 23.57 | −0.692 | −80", "MACE-MPA-0 | PBE | P6_3/mcm | 23.65 | −0.692 | −89", "Each potential's energies are on its own scale. It relaxed the elements too, and the listed phases that were likeliest to compete: 5 compounds of other formulas. In PET-MAD the energy above these competing phases is −104 meV per atom, which is the height above the mixture.", "In PET-MAD, PET-OMat and MACE-MPA-0, the lowest mixture is 62% Sc₂Sn (from Alexandria, space group Pnma) and 38% Sc₅Sn₄ (structure by analogy, space group Pnma), by atoms. In PET-OMATPES, it is 56% Sc₂Sn (from Alexandria, space group Pnma) and 44% Sc₄Sn₃ (from Alexandria, space group I-43d), by atoms.", "Relaxing the crystal took 8 steps in PET-MAD, 8 steps in PET-OMATPES (from PET-MAD's result), 10 steps in PET-OMat and 10 steps in MACE-MPA-0."]}, "run_times": {"this_calculation": ["The learned potentials MACE-MPA-0, PET-MAD, PET-OMat and PET-OMATPES, relaxation in each, 10 runs: from 16 s (16 atoms) to 40 s (36 atoms) on 4 vCPUs (AMD EPYC), summing to 4.4 min."]}}